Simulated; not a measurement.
{"formula": "CaCl2·6H2O", "space_group": "P321", "property": "surface energy and band edges", "of": {"face": "(1 0 -1 1)", "terminations": ["H, with HO2 at 0.81 Å beneath it as cut", "H, with H at 0.16 Å, O at 0.29 Å and H at 0.58 Å beneath it as cut"]}, "method": {"name": "r²SCAN+rVV10 on a slab, with HSE06 for the band edges that are marked so", "program": "dft", "known_error": "In our tests on ten faces, ionisation energies were on average 0.4 eV off in HSE06 and 0.8 in r²SCAN, and up to 1.1 and 1.7 too low (MgO), and seven faces' affinities 0.3 and 0.4 eV off on average, and up to 0.9 and 1.2; the surface energy is untested."}, "notes": ["Layers, chains or molecules can stay where the learned potential left them, with forces under the limit, so the outer atoms' moves are unsure.", "The cut isn't flat, but goes round some atoms.", "The slab's two sides differ, so its energy and stress are their means, and any pair of numbers is in the order of the terminations.", "The slab is bare and stoichiometric. A learned potential (PET-OMat) chose its cut and starting positions, from which r²SCAN+rVV10 relaxed it, with its middle held. A reconstruction may have been missed.", "The remaining notes are on the crystal's structure and ground state.", "The gap in r²SCAN+rVV10 is typically 20 to 30% too narrow, by our tests."], "structure": {"cell": {"a": 7.796, "c": 3.835}, "sites": [["Ca", "1a", 0, 0, 0], ["O", "3e", 0.3126, 0, 0], ["O", "3f", 0.7867, 0, 0.5], ["H", "6g", 0.0997, 0.4374, 0.8975], ["H", "6g", 0.1137, 0.7674, 0.4731], ["Cl", "2d", "1/3", "2/3", 0.5659]], "relaxed_in": "r²SCAN+rVV10", "starting_structure": "a measured one from the Crystallography Open Database", "slab": {"atoms": 126, "thickness_A": 20.0, "surface_cell": {"a": 7.8, "b": 8.69, "gamma": 116.7}}}, "values": {"mean_surface_energy_J_per_m2": 0.25, "ionisation_energy_eV": [7.47, 7.01], "electron_affinity_eV": [2.0, 1.54], "ionisation_energy_hse06_eV": [8.07, 7.59], "electron_affinity_hse06_eV": [1.62, 1.15], "mean_tensile_surface_stress_averaged_over_directions_N_per_m": 0.3, "outer_atoms_move_out_from_slab_middle_A": [{"H": -0.35}, {"H": 0.11}]}, "ground_state": {"method": "r²SCAN+rVV10", "program": "dft", "energy_above_hull_meV_per_atom": 0, "magnetic_order": "none"}, "notes_on_the_results": {"notes": ["The cut breaks 5.0 Ca–O (2.54 Å) bonds per nm², besides 5.0 H–Cl (2.21 to 2.24 Å) contacts, for the two new faces together.", "Another cut of this face gives 0.3 J/m², as the mean of its two sides."]}, "run_times": {"this_property": ["The learned potential PET-OMat, first guess at the structure, which DFT may not use (21 atoms): 9 s on 4 vCPUs (AMD EPYC).", "The learned potential PET-OMat, screening and relaxations of candidate slabs, 3 runs (at most 128 atoms): from 2.7 min (1 face) to 13 min (12 faces) on 16 vCPUs, summing to 23 min.", "r²SCAN+rVV10 single point, 14 runs (cell with vacuum): from 9 s (63 atoms, 4 k-points) to 36 s (84 atoms, 9 k-points) on 16 vCPUs, summing to 4.8 min.", "r²SCAN+rVV10 single point, 4 runs: from 8 s (21 atoms, 63 k-points) to 15 s (21 atoms, 72 k-points) on 4 vCPUs (AMD EPYC), summing to 47 s.", "r²SCAN+rVV10 relaxation in a fixed cell, 8 runs (cell with vacuum): from 19 s (63 atoms, 15 k-points, 3 steps) to 92 s (84 atoms, 6 k-points, 12 steps) on 16 vCPUs (AMD EPYC), summing to 5.2 min.", "r²SCAN+rVV10 single point with band energies, 4 runs (cell with vacuum): from 24 s (105 atoms, 9 k-points, bands at 8 k-points) to 69 s (126 atoms, 9 k-points, bands at 20 k-points) on 16 vCPUs (AMD EPYC), summing to 3.3 min.", "r²SCAN+rVV10 single point with band energies (21 atoms, 36 k-points, bands at 1 k-point): 7 s on 4 vCPUs (AMD EPYC).", "HSE06 single point with band energies (21 atoms, 36 k-points, bands at 2 k-points): 16 s on 16 vCPUs (AMD EPYC).", "HSE06 single point, 4 runs (cell with vacuum): from 22 s (42 atoms, 8 k-points) to 55 s (84 atoms, 4 k-points) on 16 vCPUs (AMD EPYC), summing to 2.5 min.", "Together these used 11 vCPU-hours.", "These runs were for 4 cuts of its faces together."]}}